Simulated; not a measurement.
{"formula": "LaAu4Al8Si", "space_group": "P4mm", "property": "Mössbauer parameters", "of": {"nucleus": "197Au"}, "method": {"name": "r²SCAN", "program": "dft", "known_error": "Those of linear gold(I) were 11 to 38% too small, and those of square-planar gold(III) up to 1.9 mm/s off, most of all where the measured one is near zero."}, "notes": ["Spin–orbit coupling is left out, which can move the gradients at and beside Au. In our tests it moved some heavy elements' by next to nothing, and Bi's in Bi₂Se₃ by over half.", "The line was fitted to shifts from −1.47 to +2.45 mm/s, so one outside that range may be further off."], "caution": "Some of these results are doubtful; see the notes after them.", "structure": {"cell": {"a": 4.289, "c": 14.256}, "sites": [["La", "1a", 0, 0, 0], ["Au", "1a", 0, 0, 0.2778], ["Au", "1a", 0, 0, 0.6961], ["Au", "1b", 0.5, 0.5, 0.4878], ["Au", "1b", 0.5, 0.5, 0.902], ["Al", "2c", 0.5, 0, 0.18], ["Al", "2c", 0.5, 0, 0.3839], ["Al", "2c", 0.5, 0, 0.593], ["Al", "2c", 0.5, 0, 0.8004], ["Si", "1b", 0.5, 0.5, 0.0746]], "relaxed_in": "r²SCAN", "starting_structure": "a calculated one, made by putting other elements into a structure from the Materials Project or the Crystallography Open Database and relaxing it with the learned potential PET-OMat"}, "values": {"sites": {"Au1": {"isomer_shift_mm_per_s": null, "quadrupole_splitting_mm_per_s": 1.05, "Vzz_1e21_V_per_m2": 9.93, "asymmetry": 0, "Vzz_axis": "along c"}, "Au2": {"isomer_shift_mm_per_s": null, "quadrupole_splitting_mm_per_s": 0.86, "Vzz_1e21_V_per_m2": 8.13, "asymmetry": 0, "Vzz_axis": "along c"}, "Au3": {"isomer_shift_mm_per_s": null, "quadrupole_splitting_mm_per_s": -0.84, "Vzz_1e21_V_per_m2": -7.93, "asymmetry": 0, "Vzz_axis": "along c"}, "Au4": {"isomer_shift_mm_per_s": null, "quadrupole_splitting_mm_per_s": -0.57, "Vzz_1e21_V_per_m2": -5.38, "asymmetry": 0, "Vzz_axis": "along c (towards a neighbouring Si)"}}}, "ground_state": {"method": "r²SCAN", "program": "dft", "energy_above_hull_meV_per_atom": 12, "magnetic_order": "none"}, "notes_on_the_results": {"notes": ["The parameters are for atoms at rest. Velocities are for the γ ray of 77.3 keV. The splitting has the sign of eQVzz, for the ground level's tabulated quadrupole moment Q of +547 mb (Stone, IAEA, INDC(NDS)-0833, 2021). A site's number counts its element's sites in the structure's order.", "At Au1 the isomer shift comes out as +5.46 mm/s.", "At Au2 the isomer shift comes out as +5.63 mm/s.", "At Au3 the isomer shift comes out as +5.52 mm/s.", "At Au3, a coarser mesh of k-points changes the quadrupole splitting by 0.05 mm/s.", "At Au4 the isomer shift comes out as +5.05 mm/s.", "At Au4, a coarser mesh of k-points changes the quadrupole splitting by 0.06 mm/s.", "By Löwdin's projections in the DFT code, Au1's d orbitals hold 9.48 electrons, and dxy + dx²−y² − (dxz + dyz)/2 − dz² is −0.01, with z along the axis of Vzz; Au2's d orbitals hold 9.50 electrons, and dxy + dx²−y² − (dxz + dyz)/2 − dz² is −0.01, with z along the axis of Vzz; Au3's d orbitals hold 9.49 electrons, and dxy + dx²−y² − (dxz + dyz)/2 − dz² is 0.00, with z along the axis of Vzz. These counts move charge from anions to cations, so they compare only between sites with like neighbours, and to about 0.03 electron. A positive imbalance makes Vzz more positive, but uneven p orbitals, which aren't counted, often outweigh it.", "The isomer shift is against a source in Pt, from the density at the nucleus by a straight line that is fitted to the measured shifts of 12 sites. It misses those by nearly a fifth of their range, so the shift isn't given as a value.", "The remaining notes are on the crystal's structure and ground state.", "The crystal lies 12 meV per atom above another structure of this formula, one built by analogy with a form of SmAu₄Al₈Si, in space group I4/mmm."]}, "run_times": {"this_property": ["r²SCAN single point with electric field gradients (14 atoms, 726 k-points): 2.4 min on 4 vCPUs (Intel Xeon).", "r²SCAN single point with electric field gradients on a coarser k-mesh as a check (14 atoms, 384 k-points): 51 s on 4 vCPUs (Intel Xeon).", "r²SCAN single point (14 atoms, 384 k-points): 37 s on 4 vCPUs (AMD EPYC).", "Together these used 15 vCPU-minutes."]}}